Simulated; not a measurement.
{"film": "amorphous In–Ga–Zn oxide (In:Ga:Zn = 1:4:1)", "defect": "one added H", "method": "Plane-wave PAW DFT in VASP 6.6.1, with the potentials In_d, Ga_d_GW, Zn, O and H, at 450 eV, in a periodic amorphous cell of about 72 metal atoms, made self-consistent at the one k-point (¼, ¼, ¼). Each run begins with a rough one in PBEsol, which in a charged cell gives a BRMIX warning, as it starts from neutral atoms. Every run is a single point at a structure that r²SCAN relaxed in our DFT code, in a cell that a learned potential had quenched. A defect's structure is a minimum from a search about one site. It needn't be the lowest there, nor its charge the stable one. The cell has one defect for about 100 O, and a uniform background cancels any charge. Its O are matched to the perfect film's by the least movement, which also names any vacant site, and a distance from the defect is from the nearest of that site and its H. The O K edge is the absorption of X-rays by one O's 1s electron, in the dipole approximation, as the mean of three polarisations. The cell is made self-consistent, without spin, with a whole 1s electron or half of one taken from that O and from the cell, in the meta-GGA r²SCAN or LAK. With that density held, the empty levels are found at four special k-points. A line's energy is its level, plus the cost in total energy of the whole hole in the same functional, plus one constant for each method, which puts crystalline ZnO's highest peak at 537.6 eV, the median of seven published spectra, which span 1.1 eV. Lines are Gaussians, 1 eV wide at half height, and there are no vibrations or excitations of a second electron. Everything is for 528 to 548 eV. The edge is where the cross-section first reaches 0.25 Mb, the mean energy is weighted by it, and a peak is a maximum that stands out by 3% of the highest. An initial-state shift is the depth of r²SCAN's 1s level with no hole, less the mean in the perfect cell. For that, the levels of the half of the atoms that lie furthest from the defect are aligned with the perfect cell's. The O is the hydroxyl's, or at a vacancy the one within 4 Å whose level the vacancy changes most, up or down. It's compared with the O at the same site of the perfect film. A film's spectrum would be the mean over all its O. The initial-state shifts aren't corrected for the charged defect's periodic images or background. In, Ga and Zn count as bonded to O within 2.65, 2.35 and 2.5 Å, and to H within 2.45, 2.2 and 2.25, and H to O within 1.3.", "film's_making": "The film is modelled by 8 cubic, periodic and stoichiometric cells of 174 atoms, with no surface and no hydrogen of their own. A learned potential cooled each from a melt, at 10 K/ps from 1,900 to 700 K, at no pressure. r²SCAN relaxed the cells to zero pressure, though a cube keeps a shear stress of about 1 GPa, and aged them: it put a vacancy (neutral, and +2) or a proton at each O, or a hydride beside each metal atom, relaxed, undid that and relaxed again, and kept any form that was over 0.04 eV lower with no O–O or metal–metal bond. A wider search can still find lower ones. A sputtered or ALD film isn't made so, and its structure may differ.", "known_errors": "At three sites in r²SCAN with a whole hole, a 3×3×3 mesh in place of the four k-points changed the cross-section by 1% on average, and moved the edge and peaks by at most 0.1 eV, though a faint peak can come or go. No larger cell was tried, and no second code has repeated a spectrum.", "lab_check": "Six measured peaks of crystalline β-Ga₂O₃, In₂O₃ and Mg(OH)₂ were compared with our nearest ones. On the scale that we had fixed beforehand, from the highest peaks of ZnO and MgO, r²SCAN's with a whole hole were 1.0 eV off on average, or 30% of the peaks' spacing, which misses our bar of 15%. That matched different peaks of MgO, so after seeing the spectra we set the scale here on ZnO alone. On it the miss is 0.5 eV (15%) with a whole hole in either functional, which is no fresh test. Half a hole does as well on the oxides, but gives no separate first peak in the hydroxide. The heights weren't checked, and we found no measured spectrum of a film like these or of a defect.", "series": "O K edges: added H atoms in amorphous In–Ga–Zn oxide (In:Ga:Zn = 1:4:1)", "cell": {"name": "cell 1, site 78", "atoms_with_no_defect": "In12 Ga48 Zn12 O102", "side_Å": 12.91, "film's_density_g/cm³": 5.53}, "charge": "+1", "hydrogen_is": "a hydroxyl", "atoms_within_4_Å_of_the_defect_or_described_below,_by_their_numbers_in_this_cell,_xyz_in_Å": "H 174: 0.00 0.00 0.00; O 90: 0.24 -0.55 -0.76; O 78: 0.23 -0.29 2.42; Ga 46: 0.61 0.48 -2.36; Zn 65: 2.00 -1.47 -0.30; O 143: -2.41 0.48 0.79; In 11: -1.85 -1.06 2.06; O 144: 2.81 0.97 0.46; O 84: 0.47 2.57 1.71; O 166: -1.40 -2.75 0.98; O 102: 1.70 -2.49 1.39; O 109: -0.11 2.12 -2.58; Ga 17: -0.07 1.43 3.03; In 0: -1.74 -2.64 -1.12; O 148: 2.44 0.43 -2.33; Ga 51: -3.43 0.16 -0.73; Ga 28: 2.16 2.66 1.04; Ga 39: 1.63 -1.41 2.91; O 161: 0.09 -0.72 -3.63; O 146: -3.01 1.58 -1.78; O 103: 2.13 3.12 -0.77; O 112: 0.05 -3.53 -1.67; O 96: -3.24 -1.33 -1.72; O 142: 2.41 -2.33 -2.11; Zn 68: -2.33 3.14 -0.83", "O": "atom 90", "is": "a hydroxyl's O", "neighbours_(and_how_many_O_each_metal_has)": "Ga at 1.94 Å (4 O), Zn at 2.04 Å (4 O); H at 0.970 Å", "from_the_defect_Å": 0.97, "in_the_perfect_film": "Ga at 1.87 Å (4 O), Zn at 1.92 Å (4 O), In at 2.21 Å (6 O)", "moved_from_there_Å": 0.56, "initial-state_shift_in_r²SCAN_eV": 1.17, "of_which_the_change_from_the_perfect_film_eV": 1.48, "absorption_in_the_perfect_film": {"cross-section_in_Mb_at_every_0.5_eV_from_528_eV": {"r²SCAN, whole hole": "0.00 0.00 0.00 0.00 0.00 0.01 0.04 0.12 0.30 0.59 0.89 1.05 1.13 1.02 0.79 0.72 0.71 0.74 0.82 0.82 0.73 0.62 0.58 0.55 0.46 0.36 0.31 0.31 0.34 0.38 0.41 0.41 0.37 0.33 0.33 0.37 0.40 0.41 0.41 0.39 0.39", "r²SCAN, half a hole": "0.00 0.00 0.00 0.00 0.01 0.03 0.07 0.16 0.30 0.48 0.66 0.89 1.11 1.10 1.00 0.89 0.78 0.84 0.99 1.09 1.00 0.88 0.85 0.75 0.58 0.43 0.38 0.39 0.45 0.49 0.49 0.47 0.43 0.40 0.41 0.42 0.43 0.45 0.45 0.44 0.43", "LAK, whole hole": "0.00 0.00 0.00 0.00 0.00 0.01 0.04 0.13 0.33 0.66 0.94 1.06 1.08 0.93 0.73 0.70 0.74 0.77 0.78 0.75 0.66 0.58 0.55 0.54 0.45 0.35 0.30 0.29 0.33 0.37 0.40 0.40 0.36 0.33 0.33 0.37 0.40 0.41 0.40 0.38 0.38"}, "peaks_in_eV_(and_Mb)": {"r²SCAN, whole hole": "534.0 (1.13), 537.2 (0.83), 543.2 (0.41)", "r²SCAN, half a hole": "534.2 (1.13), 537.5 (1.09), 542.7 (0.49)", "LAK, whole hole": "533.8 (1.08), 536.8 (0.78), 543.2 (0.41)"}, "edge_eV": {"r²SCAN, whole hole": 531.9, "r²SCAN, half a hole": 531.85, "LAK, whole hole": 531.83}, "mean_energy_eV": {"r²SCAN, whole hole": 538.4, "r²SCAN, half a hole": 538.66, "LAK, whole hole": 538.35}}, "absorption_with_the_defect": {"cross-section_in_Mb_at_every_0.5_eV_from_528_eV": {"r²SCAN, whole hole": "0.00 0.00 0.00 0.00 0.00 0.00 0.00 0.00 0.00 0.01 0.04 0.11 0.30 0.68 1.09 1.32 1.46 1.63 1.51 1.03 0.76 0.67 0.64 0.68 0.70 0.66 0.60 0.57 0.50 0.42 0.35 0.30 0.31 0.34 0.34 0.34 0.36 0.43 0.50 0.55 0.56", "r²SCAN, half a hole": "0.00 0.00 0.00 0.00 0.00 0.00 0.00 0.00 0.00 0.01 0.04 0.10 0.23 0.39 0.60 0.81 0.99 1.04 1.15 1.38 1.33 1.07 0.94 0.96 1.00 0.94 0.92 0.86 0.70 0.55 0.44 0.40 0.42 0.42 0.39 0.38 0.42 0.49 0.56 0.62 0.63", "LAK, whole hole": "0.00 0.00 0.00 0.00 0.00 0.00 0.00 0.00 0.00 0.01 0.07 0.15 0.33 0.76 1.19 1.39 1.50 1.59 1.35 0.89 0.70 0.66 0.62 0.62 0.65 0.63 0.57 0.55 0.51 0.43 0.36 0.30 0.30 0.34 0.35 0.34 0.36 0.43 0.49 0.53 0.53"}, "peaks_in_eV_(and_Mb)": {"r²SCAN, whole hole": "536.6 (1.65), 539.9 (0.70)", "r²SCAN, half a hole": "537.6 (1.41), 539.9 (1.00)", "LAK, whole hole": "536.4 (1.59)"}, "edge_eV": {"r²SCAN, whole hole": 533.91, "r²SCAN, half a hole": 534.08, "LAK, whole hole": 533.84}, "mean_energy_eV": {"r²SCAN, whole hole": 539.34, "r²SCAN, half a hole": 540.07, "LAK, whole hole": 539.27}}, "change_from_the_perfect_film_eV": {"edge": {"r²SCAN, whole hole": 2.02, "r²SCAN, half a hole": 2.23, "LAK, whole hole": 2.01}, "mean energy": {"r²SCAN, whole hole": 0.95, "r²SCAN, half a hole": 1.41, "LAK, whole hole": 0.91}}, "run_times": ["r²SCAN ground state, with core levels and field gradients, in VASP, 2 runs (174 to 175 atoms): 453 to 884 s each on 16 vCPUs (AMD EPYC).", "r²SCAN single point with a core hole, and its absorption at that density, in VASP, 2 runs (174 to 175 atoms): 2,329 to 2,748 s each on 16 vCPUs (AMD EPYC).", "r²SCAN single point with half a core hole, and its absorption at that density, in VASP, 2 runs (174 to 175 atoms): 2,429 to 2,624 s each on 16 vCPUs (AMD EPYC).", "LAK single point with a core hole, and its absorption at that density, in VASP, 2 runs (174 to 175 atoms): 2,575 to 3,347 s each on 16 vCPUs (AMD EPYC).", "LAK ground state, with core levels and field gradients, in VASP, 2 runs (174 to 175 atoms): 513 to 1,058 s each on 16 vCPUs (AMD EPYC)."]}